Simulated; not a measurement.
{"material": "amorphous SrTiO₃", "defect": "O vacancy", "method": "These results are calculated by density functional theory, in the hybrid HSE06 unless a key names another functional. The film is modelled by 6 periodic cells, with no surface, which were chosen from 8 for a low energy and a wide gap. First the learned potential PET-MAD-S 1.6 quenched them from the melt at about 60 K/ps, with springs to keep hot anions from pairing. r²SCAN then aged each by keeping whichever of over 100 local disturbances lowered it, and r²SCAN+rVV10 relaxed it to zero stress. Plain r²SCAN then relaxed its atoms once more. Each site is a random O atom of a cell. The film only relaxes about the defect, and isn't melted or annealed with it. The search can move the defect by a bond or more, and to another place at each charge. Our plane-wave PAW DFT code relaxed each charge at fixed volume and spin, first in r²SCAN (500 eV) from distorted starts and from the neighbouring charges' structures, and then in HSE06 (450 eV) from the best of those, at Γ. Spin–orbit coupling and zero-point motion are left out. Charged cells have Kumagai and Oba's correction, and vertical levels that of Gake et al., both in our own code, with the film's dielectric constants from perturbation theory in r²SCAN, at Γ in one to three of its cells.", "known_error": "In our tests, mostly on vacancies, H and main-group guests in oxides and nitrides, a site's thermodynamic level in HSE06 moved by 0.05 eV in VASP at the same structures (root mean square), by 0.2 in a cell four times as large, and by 0.2 with 60% more starts, which moved a mean of six sites by 0.1. Most hardly moved, and a few by 1 eV or more. Those starts moved HSE06's vertical levels by 0.4 eV, and formation energies in both HSE06 and r²SCAN by 0.2, apart from two sites in Si₃N₄. Where we compared them, HSE06's gaps of such cells lay from about 1.5 eV under measured ones (SiO₂ and AlN) to about 1 over (Nb₂O₅), so whether a level near an edge is in a real film's gap isn't settled.", "check_against_measurements": "In HSE06, eleven vertical levels in amorphous oxides were 0.9 eV from measured absorption, photoemission and detrapping energies (root mean square), which misses our bar of 0.6, though an absorption also has the attraction that these leave out. The error in a change was 1.2 eV, against 2.1 for predicting none. HSE06's thermodynamic levels in two silicate glasses failed against redox potentials in melts: under 80% of pairs were in order, and changes were worse than predicting none. A melt compensates each charge and these cells don't, and the errors follow the defect's charge, by about 1 eV for each unit.", "warnings": [], "definitions": "A level is the Fermi level at which two relaxed charges are equal in energy, whatever barrier lies between them. A vertical level keeps the atoms of its first charge, and has no attraction between electron and hole. Each method's edges are its own highest filled and lowest empty levels of the same cell with nothing added. They can be tail states, and they and the film's own traps can lie on the miscoordinated atoms that a fast quench leaves. U is the level at which a charge gains an electron less that at which it loses one. It is given only at sites where every carrier is on or beside the defect, so its mean needn't be the difference of the mean levels. A carrier counts as spread if under about half of it lies in a sphere of 15 atoms' volume. So small a cell can't hold a shallow, hydrogen-like state. A state with no unpaired electron is spin-restricted. Each method has its own state of each charge, which is the lowest that it found, except that one with a spread carrier has to be 0.7 eV lower to count, and one with a carrier trapped elsewhere 0.5 eV. Charges that weren't tried can be lower, as the film itself can trap further carriers. A bond is any contact within 0.45 Å of the covalent radii's sum that no third atom bridges at over 80°. Formation energies have the Fermi level at the method's own valence edge, and exchange atoms with O₂ molecules. They leave out what the glass itself gained, where undoing the defect shows a gain. That as first relaxed is of the vacancy where it was made, with no search. An atom's spin or share is that in its Voronoi cell.", "charges_tried": ["+2", "+1", "0", "−1", "−2"], "site": "1 of 6", "place_angstrom": [10.22, 0.07, 12.96], "bonds_of_the_O_that_was_there_in_r2scan": "Ti at 1.84, Ti at 1.98, Sr at 2.57, Sr at 2.76 Å", "the_host_cells_atoms_by_number_of_bonds_in_r2scan": {"O": {"2": 1, "3": 10, "4": 48, "5": 4}, "Sr": {"5": 1, "6": 8, "7": 9, "8": 2, "9": 1}, "Ti": {"4": 3, "5": 17, "6": 1}}, "structure_before_relaxing_made_from_the_r2scan_host": {"lattice_angstrom": [[11.994, 0.197, -0.07], [0.201, 11.336, -0.005], [-0.07, -0.004, 11.372]], "positions_angstrom": {"O1": [6.09, 8.3, 1.31], "O2": [8.15, 10.13, 2.03], "O3": [11.66, 6.28, 7.57], "O4": [7.98, 3.08, 9.49], "O5": [3.28, 1.08, 1.84], "O6": [11.63, 4.36, 5.38], "O7": [2.01, 10.99, 9.02], "O8": [2.81, 3.85, 11.35], "O9": [4.29, 8.59, 3.77], "O10": [4.57, 6.21, 6.35], "O11": [7.09, 2.88, 3.78], "O12": [4.93, 10.62, 11.41], "O13": [2.31, 11.49, 6.18], "O14": [8.12, 6.04, 11.34], "O15": [1.12, 10.56, 0.79], "O16": [10.09, 4.33, 10.76], "O17": [11.24, 0.11, 7.97], "O18": [6.34, 3.1, 7.26], "O19": [0.9, 2.16, 8.48], "O20": [9.25, 8.57, 6.23], "O21": [9.56, 2.93, 4.23], "O22": [7.79, 4.93, 5.82], "O23": [4.37, 6.12, -0.12], "O24": [8.97, 10.88, 7.54], "O25": [0.01, 1.77, 0.14], "O26": [7.5, 10.69, 4.61], "O27": [1.39, 10.62, 3.68], "O28": [10.06, -0.73, 5.0], "O29": [4.81, 1.34, 4.69], "O30": [5.45, 10.7, 2.8], "O31": [4.74, 3.23, 2.61], "O32": [8.25, 8.43, 8.92], "O33": [5.12, 7.76, 8.53], "O34": [9.58, 11.14, 10.25], "O35": [4.48, 2.45, 9.77], "O36": [12.39, 13.31, 2.86], "O37": [6.13, 3.93, 0.17], "O38": [0.68, 5.22, 2.01], "O39": [6.35, 1.45, 1.65], "O40": [8.4, 3.33, 1.28], "O41": [7.12, 8.16, 4.42], "O42": [5.22, 9.85, 6.03], "O43": [9.83, 8.31, 3.54], "O44": [2.27, 2.15, 4.55], "O45": [6.62, 10.97, 8.75], "O46": [-0.22, 1.33, 5.84], "O47": [4.57, 4.8, 8.81], "O48": [4.4, 1.14, 7.47], "O49": [8.0, 5.59, 8.46], "O50": [9.63, 3.23, 7.26], "O51": [2.21, 7.55, 1.83], "O52": [7.51, 9.99, 11.02], "O53": [2.61, 8.08, 7.53], "O54": [3.04, 5.38, 3.61], "O55": [10.24, 8.73, 0.45], "O56": [9.45, 5.47, 3.42], "O57": [0.33, 7.6, 9.86], "O58": [11.9, 8.99, 7.14], "O59": [0.78, 7.37, 4.32], "O60": [3.47, 3.27, 6.62], "O61": [6.75, 5.18, 2.92], "O62": [2.16, 5.92, 8.65], "Sr63": [9.96, 6.74, 9.65], "Sr64": [6.41, 1.33, 10.59], "Sr65": [4.73, 6.64, 2.34], "Sr66": [5.03, 4.28, 4.93], "Sr67": [2.3, 3.32, 2.38], "Sr68": [2.48, 8.97, 5.35], "Sr69": [6.99, 7.32, 6.85], "Sr70": [1.75, 6.1, 11.19], "Sr71": [6.67, 0.59, 6.54], "Sr72": [11.78, 9.18, 2.56], "Sr73": [-0.04, 9.91, 10.06], "Sr74": [8.47, 0.95, 3.17], "Sr75": [4.3, 10.08, 8.4], "Sr76": [3.23, 9.9, 1.84], "Sr77": [10.38, 2.11, 9.43], "Sr78": [2.38, 1.46, 10.65], "Sr79": [1.27, 4.2, 7.23], "Sr80": [10.74, 3.95, 1.96], "Sr81": [6.41, 7.42, 10.43], "Sr82": [8.27, 7.2, 2.15], "Sr83": [10.73, 6.7, 5.3], "Ti84": [4.41, 4.39, 10.7], "Ti85": [0.86, 7.32, 8.16], "Ti86": [8.32, 4.26, 11.03], "Ti87": [5.77, 9.5, 4.38], "Ti88": [11.96, 0.8, 1.38], "Ti89": [1.63, 6.36, 3.08], "Ti90": [0.91, 0.54, 7.72], "Ti91": [4.81, 1.26, 2.72], "Ti92": [3.47, 1.47, 5.9], "Ti93": [6.34, 10.05, 1.13], "Ti94": [9.3, 10.22, 0.55], "Ti95": [7.97, 4.0, 7.76], "Ti96": [8.2, 10.2, 9.12], "Ti97": [0.95, 0.9, 4.45], "Ti98": [10.62, 2.98, 5.68], "Ti99": [3.86, 6.63, 7.9], "Ti100": [8.18, 4.41, 4.14], "Ti101": [8.75, 9.27, 4.61], "Ti102": [10.47, 10.13, 6.71], "Ti103": [6.5, 3.46, 2.02], "Ti104": [4.69, 3.03, 8.06]}}, "gap_in_hse06_ev": 4.8, "gap_in_r2scan_ev": 3.48, "levels": [{"charges": "+2/+1", "above_valence_edge_in_hse06_ev": 3.63, "below_conduction_edge_in_hse06_ev": 1.17, "above_valence_edge_in_r2scan_ev": 3.02}, {"charges": "+1/0", "above_valence_edge_in_hse06_ev": 3.99, "below_conduction_edge_in_hse06_ev": 0.81, "above_valence_edge_in_r2scan_ev": 3.35, "notes_on_hse06": ["Here a carrier lies mainly on the film's atoms beyond the defect's first neighbours at charge 0, in a trap that the film has anyway or that the defect made, or the defect has moved."]}, {"charges": "0/−1", "above_valence_edge_in_hse06_ev": 4.18, "below_conduction_edge_in_hse06_ev": 0.61, "above_valence_edge_in_r2scan_ev": 3.53, "notes_on_hse06": ["Here a carrier lies mainly on the film's atoms beyond the defect's first neighbours at charge 0 and −1, in a trap that the film has anyway or that the defect made, or the defect has moved."]}, {"charges": "−1/−2", "above_valence_edge_in_hse06_ev": 4.21, "below_conduction_edge_in_hse06_ev": 0.58, "above_valence_edge_in_r2scan_ev": 3.71, "notes_on_hse06": ["Here a carrier lies mainly on the film's atoms beyond the defect's first neighbours at charge −1 and −2, in a trap that the film has anyway or that the defect made, or the defect has moved."]}], "vertical_levels": [{"from_charge": "+1", "to_charge": "+2", "above_valence_edge_in_hse06_ev": 2.39, "below_conduction_edge_in_hse06_ev": 2.41}], "neutral_formation_energy_as_first_relaxed_in_hse06_ev": 6.02, "neutral_formation_energy_as_first_relaxed_in_r2scan_ev": 6.3, "states_in_hse06": [{"charge": "+2", "unpaired_electrons": 0, "lowest_of_the_charges_tried_at_fermi_levels": "below 3.63 eV", "formation_energy_in_hse06_ev": -2.98, "formation_energy_in_r2scan_ev": -1.14, "correction_included_in_hse06_ev": 0.27, "O_atoms_that_moved_over_1.2_angstrom_and_may_have_moved_the_defect": 2, "unpaired_electrons_tried_in_either_method": [0], "starts": {"HSE06": 1, "r²SCAN": 13}, "largest_force_ev_per_angstrom": 0.026, "relaxed_positions_of_atoms_that_moved_over_0.15_angstrom": {"O1": [6.16, 8.23, 1.09], "O2": [10.41, 11.55, 1.55], "O3": [11.68, 6.11, 7.67], "O4": [8.11, 3.18, 9.57], "O9": [4.2, 8.71, 3.86], "O12": [4.69, 10.42, 11.22], "O14": [8.26, 6.0, 11.39], "O15": [0.98, 10.51, 0.93], "O16": [10.21, 4.26, 10.94], "O17": [11.32, -0.19, 7.83], "O18": [6.43, 3.03, 7.39], "O20": [9.23, 8.48, 5.92], "O24": [8.99, 10.65, 7.38], "O25": [0.11, 1.67, 0.03], "O26": [7.55, 10.86, 4.49], "O28": [10.22, -0.94, 4.83], "O29": [4.76, 1.1, 4.67], "O30": [5.45, 10.65, 2.64], "O32": [8.24, 8.49, 9.21], "O39": [6.27, 1.58, 1.7], "O41": [7.06, 8.31, 4.25], "O42": [5.48, 9.8, 6.11], "O43": [9.16, 9.33, 2.66], "O45": [6.8, 11.05, 8.93], "O52": [7.6, 10.6, 11.82], "O55": [10.4, 8.8, 0.34], "O56": [9.38, 5.63, 3.55], "O58": [11.88, 8.68, 6.86], "O59": [0.59, 7.37, 4.2], "Sr64": [6.58, 1.46, 10.65], "Sr66": [4.91, 4.39, 4.92], "Sr68": [2.28, 8.92, 5.4], "Sr72": [11.65, 9.32, 2.71], "Sr74": [8.4, 1.17, 3.01], "Sr75": [4.41, 10.07, 8.54], "Sr76": [3.05, 9.94, 1.95], "Sr77": [10.5, 2.22, 9.43], "Sr80": [10.73, 4.08, 2.18], "Sr81": [6.38, 6.98, 10.31], "Sr83": [10.77, 6.6, 5.5], "Ti86": [8.47, 4.23, 11.15], "Ti93": [6.03, 9.99, 0.97], "Ti94": [9.48, 10.24, 0.58], "Ti96": [8.37, 10.23, 9.03], "Ti101": [8.65, 9.47, 4.4], "Ti102": [10.53, 9.88, 6.54]}}, {"charge": "+1", "unpaired_electrons": 1, "carriers": "on or beside the defect", "lowest_of_the_charges_tried_at_fermi_levels": "above 3.63 eV and below 3.99 eV", "formation_energy_in_hse06_ev": 0.65, "formation_energy_in_r2scan_ev": 1.88, "correction_included_in_hse06_ev": 0.01, "O_atoms_that_moved_over_1.2_angstrom_and_may_have_moved_the_defect": 2, "atoms_with_most_spin": [{"atom": "Ti94", "spin": 0.86, "from_where_the_vacancy_was_made_angstrom": 2.0, "bonds": "O at 1.79, O at 1.95, O at 2.00, O at 2.08, O at 2.27 Å"}], "unpaired_electrons_tried_in_either_method": [1], "starts": {"HSE06": 1, "r²SCAN": 19}, "largest_force_ev_per_angstrom": 0.02, "relaxed_positions_of_atoms_that_moved_over_0.15_angstrom": {"O1": [6.19, 8.26, 1.11], "O2": [10.46, 11.52, 1.57], "O3": [11.69, 6.1, 7.67], "O4": [8.08, 3.18, 9.56], "O9": [4.2, 8.71, 3.86], "O12": [4.69, 10.45, 11.23], "O16": [10.18, 4.29, 10.92], "O17": [11.33, -0.24, 7.81], "O19": [0.79, 2.03, 8.46], "O20": [9.24, 8.43, 5.91], "O24": [8.99, 10.61, 7.34], "O26": [7.56, 10.85, 4.47], "O28": [10.23, -0.96, 4.83], "O29": [4.77, 1.17, 4.69], "O32": [8.25, 8.51, 9.28], "O39": [6.23, 1.62, 1.69], "O41": [7.05, 8.29, 4.27], "O42": [5.48, 9.83, 6.1], "O43": [9.19, 9.25, 2.69], "O45": [6.81, 11.08, 8.91], "O52": [7.55, 10.75, 11.9], "O55": [10.52, 8.68, 0.3], "O56": [9.4, 5.59, 3.53], "O58": [11.9, 8.65, 6.82], "O59": [0.58, 7.38, 4.18], "Sr63": [10.01, 6.81, 9.81], "Sr64": [6.57, 1.45, 10.65], "Sr65": [4.66, 6.78, 2.3], "Sr68": [2.26, 8.94, 5.38], "Sr72": [11.65, 9.32, 2.64], "Sr74": [8.38, 1.13, 2.91], "Sr75": [4.43, 10.09, 8.55], "Sr76": [3.06, 9.96, 1.94], "Sr80": [10.73, 4.04, 2.12], "Sr81": [6.38, 7.04, 10.32], "Sr83": [10.79, 6.58, 5.48], "Ti85": [0.91, 7.18, 8.12], "Ti86": [8.44, 4.24, 11.13], "Ti93": [6.04, 10.04, 0.99], "Ti94": [9.45, 10.09, 0.59], "Ti96": [8.39, 10.26, 9.03], "Ti101": [8.67, 9.45, 4.4], "Ti102": [10.54, 9.86, 6.53]}}, {"charge": "0", "unpaired_electrons": 2, "carriers": "some trapped elsewhere in the film", "lowest_of_the_charges_tried_at_fermi_levels": "above 3.99 eV and below 4.18 eV", "formation_energy_in_hse06_ev": 4.64, "formation_energy_in_r2scan_ev": 5.23, "O_atoms_that_moved_over_1.2_angstrom_and_may_have_moved_the_defect": 2, "atoms_with_most_spin": [{"atom": "Ti95", "spin": 0.89, "from_where_the_vacancy_was_made_angstrom": 7.0, "bonds": "O at 1.79, O at 2.02, O at 2.02, O at 2.15, O at 2.19 Å"}, {"atom": "Ti94", "spin": 0.86, "from_where_the_vacancy_was_made_angstrom": 2.0, "bonds": "O at 1.79, O at 1.95, O at 2.01, O at 2.08, O at 2.27 Å"}], "other_minima": [{"uncorrected_energy_over_this_in_hse06_ev": 0.1, "unpaired_electrons": 2}, {"uncorrected_energy_over_this_in_hse06_ev": 0.76, "unpaired_electrons": 2, "carriers": "on or beside the defect"}, {"uncorrected_energy_over_this_in_hse06_ev": 0.97, "unpaired_electrons": 0}, {"uncorrected_energy_over_this_in_hse06_ev": 1.44, "unpaired_electrons": 0, "carriers": "on or beside the defect"}], "unpaired_electrons_tried_in_either_method": [0, 2], "starts": {"HSE06": 5, "r²SCAN": 32}, "largest_force_ev_per_angstrom": 0.029, "relaxed_positions_of_atoms_that_moved_over_0.15_angstrom": {"O1": [6.18, 8.25, 1.07], "O2": [10.43, 11.54, 1.59], "O3": [11.69, 6.1, 7.67], "O4": [8.13, 3.2, 9.71], "O9": [4.19, 8.73, 3.86], "O11": [6.99, 2.99, 3.85], "O12": [4.64, 10.43, 11.21], "O14": [8.26, 6.0, 11.42], "O15": [1.01, 10.54, 0.92], "O16": [10.28, 4.29, 11.02], "O17": [11.31, -0.21, 7.8], "O18": [6.39, 3.0, 7.41], "O20": [9.22, 8.44, 5.9], "O24": [8.97, 10.57, 7.38], "O25": [0.07, 1.67, 0.01], "O26": [7.55, 10.87, 4.49], "O28": [10.2, -0.93, 4.85], "O29": [4.75, 1.09, 4.68], "O30": [5.45, 10.68, 2.63], "O31": [4.65, 3.25, 2.74], "O32": [8.24, 8.58, 9.47], "O37": [6.01, 4.03, 0.28], "O39": [6.23, 1.62, 1.71], "O40": [8.35, 3.35, 1.45], "O41": [7.03, 8.32, 4.25], "O42": [5.48, 9.81, 6.11], "O43": [9.17, 9.28, 2.69], "O45": [6.79, 11.13, 8.93], "O49": [8.0, 5.85, 8.45], "O52": [7.53, 10.75, 11.85], "O55": [10.54, 8.72, 0.33], "O56": [9.39, 5.63, 3.53], "O58": [11.87, 8.66, 6.85], "O59": [0.59, 7.38, 4.2], "Sr63": [9.97, 6.84, 9.81], "Sr64": [6.59, 1.53, 10.66], "Sr65": [4.65, 6.78, 2.28], "Sr68": [2.27, 8.93, 5.39], "Sr69": [6.93, 7.41, 6.73], "Sr72": [11.64, 9.32, 2.65], "Sr74": [8.38, 1.17, 2.95], "Sr75": [4.43, 10.1, 8.58], "Sr76": [3.05, 9.96, 1.94], "Sr80": [10.75, 4.07, 2.22], "Sr81": [6.41, 6.95, 10.29], "Sr83": [10.76, 6.58, 5.5], "Ti86": [8.53, 4.24, 11.2], "Ti93": [6.02, 10.02, 0.95], "Ti94": [9.44, 10.11, 0.59], "Ti95": [7.99, 4.18, 7.79], "Ti96": [8.37, 10.31, 9.1], "Ti101": [8.65, 9.47, 4.4], "Ti102": [10.52, 9.88, 6.55], "Ti103": [6.38, 3.57, 2.08]}}, {"charge": "−1", "unpaired_electrons": 1, "carriers": "some trapped elsewhere in the film", "lowest_of_the_charges_tried_at_fermi_levels": "above 4.18 eV and below 4.21 eV", "formation_energy_in_hse06_ev": 8.82, "formation_energy_in_r2scan_ev": 8.76, "correction_included_in_hse06_ev": 0.19, "O_atoms_that_moved_over_1.2_angstrom_and_may_have_moved_the_defect": 2, "atoms_with_most_spin": [{"atom": "Ti94", "spin": 0.86, "from_where_the_vacancy_was_made_angstrom": 2.0, "bonds": "O at 1.80, O at 1.94, O at 1.99, O at 2.08, O at 2.28 Å"}, {"atom": "Ti103", "spin": 0.83, "from_where_the_vacancy_was_made_angstrom": 5.2, "bonds": "O at 1.99, O at 1.99, O at 2.02, O at 2.04, O at 2.10, O at 2.15 Å"}, {"atom": "Ti97", "spin": -0.79, "from_where_the_vacancy_was_made_angstrom": 4.0, "bonds": "O at 1.84, O at 1.93, O at 1.96, O at 2.05, O at 2.21 Å"}], "trapped_pairs": [{"what": "a pair of electrons", "mainly_on": [{"atom": "Ti97", "share": 0.69, "from_where_the_vacancy_was_made_angstrom": 4.0, "bonds": "O at 1.84, O at 1.93, O at 1.96, O at 2.05, O at 2.21 Å"}]}], "unpaired_electrons_tried_in_either_method": [1, 3], "starts": {"HSE06": 1, "r²SCAN": 33}, "largest_force_ev_per_angstrom": 0.011, "relaxed_positions_of_atoms_that_moved_over_0.15_angstrom": {"O1": [6.18, 8.23, 1.09], "O2": [10.41, 11.53, 1.59], "O3": [11.69, 6.08, 7.65], "O4": [8.13, 3.17, 9.55], "O9": [4.21, 8.69, 3.89], "O11": [7.0, 2.99, 3.89], "O12": [4.65, 10.4, 11.2], "O15": [1.01, 10.57, 0.89], "O16": [10.22, 4.35, 10.87], "O17": [11.32, -0.22, 7.83], "O18": [6.45, 3.04, 7.39], "O20": [9.23, 8.46, 5.92], "O24": [8.97, 10.63, 7.35], "O26": [7.58, 10.89, 4.46], "O28": [10.24, -0.93, 4.86], "O29": [4.71, 1.02, 4.66], "O30": [5.44, 10.63, 2.64], "O31": [4.59, 3.21, 2.78], "O32": [8.23, 8.51, 9.26], "O39": [6.19, 1.57, 1.65], "O41": [7.06, 8.34, 4.26], "O42": [5.52, 9.8, 6.12], "O43": [9.19, 9.26, 2.7], "O44": [2.27, 2.29, 4.69], "O45": [6.79, 11.1, 8.91], "O52": [7.53, 10.69, 11.81], "O54": [2.97, 5.5, 3.62], "O55": [10.51, 8.69, 0.29], "O56": [9.4, 5.6, 3.55], "O58": [11.88, 8.65, 6.86], "O59": [0.56, 7.37, 4.18], "O61": [6.67, 5.35, 3.11], "O62": [2.2, 5.79, 8.58], "Sr63": [10.0, 6.82, 9.83], "Sr64": [6.58, 1.49, 10.64], "Sr66": [4.91, 4.39, 4.91], "Sr68": [2.26, 8.92, 5.38], "Sr69": [6.94, 7.44, 6.76], "Sr72": [11.66, 9.34, 2.65], "Sr74": [8.35, 1.2, 2.9], "Sr75": [4.41, 10.12, 8.54], "Sr76": [3.04, 9.96, 1.95], "Sr79": [1.28, 4.02, 7.16], "Sr80": [10.73, 4.04, 2.18], "Sr81": [6.37, 6.98, 10.32], "Sr83": [10.76, 6.59, 5.48], "Ti85": [0.9, 7.14, 8.13], "Ti86": [8.47, 4.26, 11.12], "Ti93": [6.02, 10.01, 0.96], "Ti94": [9.44, 10.1, 0.59], "Ti96": [8.37, 10.27, 9.04], "Ti100": [8.07, 4.5, 4.21], "Ti101": [8.67, 9.49, 4.4], "Ti102": [10.53, 9.88, 6.56]}}, {"charge": "−2", "unpaired_electrons": 2, "carriers": "some trapped elsewhere in the film", "lowest_of_the_charges_tried_at_fermi_levels": "above 4.21 eV", "formation_energy_in_hse06_ev": 13.03, "formation_energy_in_r2scan_ev": 12.47, "correction_included_in_hse06_ev": 0.46, "O_atoms_that_moved_over_1.2_angstrom_and_may_have_moved_the_defect": 2, "atoms_with_most_spin": [{"atom": "Ti95", "spin": 0.89, "from_where_the_vacancy_was_made_angstrom": 7.0, "bonds": "O at 1.79, O at 2.01, O at 2.02, O at 2.17, O at 2.17 Å"}, {"atom": "Ti94", "spin": 0.85, "from_where_the_vacancy_was_made_angstrom": 2.0, "bonds": "O at 1.79, O at 1.95, O at 1.99, O at 2.08, O at 2.27 Å"}, {"atom": "Ti103", "spin": 0.83, "from_where_the_vacancy_was_made_angstrom": 5.2, "bonds": "O at 1.97, O at 2.00, O at 2.01, O at 2.04, O at 2.10, O at 2.15 Å"}, {"atom": "Ti97", "spin": -0.8, "from_where_the_vacancy_was_made_angstrom": 4.0, "bonds": "O at 1.84, O at 1.93, O at 1.95, O at 2.06, O at 2.21 Å"}], "trapped_pairs": [{"what": "a pair of electrons", "mainly_on": [{"atom": "Ti97", "share": 0.69, "from_where_the_vacancy_was_made_angstrom": 4.0, "bonds": "O at 1.84, O at 1.93, O at 1.95, O at 2.06, O at 2.21 Å"}]}], "unpaired_electrons_tried_in_either_method": [0, 2, 4], "starts": {"HSE06": 1, "r²SCAN": 34}, "largest_force_ev_per_angstrom": 0.021, "relaxed_positions_of_atoms_that_moved_over_0.15_angstrom": {"O1": [6.18, 8.21, 1.03], "O2": [10.39, 11.55, 1.6], "O3": [11.69, 6.07, 7.64], "O4": [8.18, 3.21, 9.7], "O9": [4.19, 8.76, 3.9], "O11": [6.99, 3.02, 3.91], "O12": [4.6, 10.36, 11.17], "O14": [8.28, 6.03, 11.43], "O15": [0.98, 10.53, 0.91], "O16": [10.33, 4.37, 10.97], "O17": [11.3, -0.17, 7.81], "O18": [6.43, 3.0, 7.42], "O20": [9.2, 8.48, 5.9], "O22": [7.72, 5.08, 5.82], "O24": [8.95, 10.6, 7.41], "O25": [0.04, 1.65, -0.06], "O26": [7.57, 10.93, 4.48], "O28": [10.21, -0.9, 4.88], "O29": [4.69, 0.85, 4.63], "O30": [5.47, 10.61, 2.56], "O31": [4.59, 3.16, 2.85], "O32": [8.2, 8.57, 9.39], "O39": [6.23, 1.56, 1.67], "O40": [8.44, 3.38, 1.42], "O41": [7.03, 8.4, 4.23], "O42": [5.54, 9.79, 6.15], "O43": [9.17, 9.3, 2.69], "O44": [2.3, 2.26, 4.66], "O45": [6.77, 11.16, 8.92], "O49": [8.0, 5.86, 8.47], "O52": [7.52, 10.68, 11.7], "O54": [3.0, 5.52, 3.63], "O55": [10.51, 8.72, 0.31], "O56": [9.41, 5.67, 3.53], "O58": [11.83, 8.66, 6.9], "O59": [0.57, 7.38, 4.2], "O61": [6.66, 5.38, 3.08], "Sr63": [9.96, 6.86, 9.82], "Sr64": [6.59, 1.57, 10.65], "Sr65": [4.67, 6.77, 2.28], "Sr66": [4.97, 4.43, 4.93], "Sr68": [2.25, 8.93, 5.39], "Sr69": [6.92, 7.46, 6.74], "Sr72": [11.65, 9.34, 2.65], "Sr74": [8.37, 1.24, 2.95], "Sr75": [4.41, 10.13, 8.56], "Sr76": [3.03, 9.96, 1.94], "Sr77": [10.46, 2.24, 9.38], "Sr79": [1.31, 4.04, 7.11], "Sr80": [10.76, 4.07, 2.26], "Sr81": [6.39, 6.89, 10.27], "Sr83": [10.73, 6.6, 5.5], "Ti85": [0.88, 7.15, 8.14], "Ti86": [8.58, 4.26, 11.18], "Ti87": [5.67, 9.67, 4.39], "Ti93": [6.01, 9.99, 0.88], "Ti94": [9.44, 10.12, 0.59], "Ti95": [8.01, 4.2, 7.78], "Ti96": [8.34, 10.32, 9.13], "Ti100": [8.07, 4.54, 4.18], "Ti101": [8.64, 9.51, 4.4], "Ti102": [10.5, 9.91, 6.58], "Ti103": [6.4, 3.56, 2.07]}}]}